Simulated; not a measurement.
{"formula": "CsNi2S3", "space_group": "P-3m1", "property": "electric field gradients and quadrupole couplings", "method": {"name": "r²SCAN", "program": "our DFT code", "known_error": "In our tests on 74 crystals, 83 quadrupole couplings of various elements lay typically 10% from the measured ones, and within 25% four times in five, though small ones can be far off."}, "notes": ["The gradients are for atoms at rest. Vzz is the tensor's principal value of largest size. A coupling is the size of eQVzz/h, for the isotope's tabulated quadrupole moment Q (Stone, IAEA, INDC(NDS)-0833, 2021). A site's number counts its element's sites in the structure's order."], "caution": "Some of these results are doubtful; see the notes after them.", "structure": {"cell": {"a": 6.648, "c": 7.209}, "sites": [["Cs", "2d", "1/3", "2/3", 0.4067], ["Ni", "1a", 0, 0, 0], ["Ni", "3e", 0.5, 0, 0], ["S", "6i", 0.1712, 0.8288, 0.8454]], "relaxed_in": "r²SCAN", "starting_structure": "a calculated one from the Alexandria database"}, "values": {"sites": {"Cs": {"Vzz_1e21_V_per_m2": -6.77, "asymmetry": 0.0, "isotope": "133Cs", "quadrupole_coupling_size_MHz": 0.562, "highest_NQR_line_MHz": 0.12}, "Ni1": {"Vzz_1e21_V_per_m2": 0.55, "asymmetry": 0.0, "isotope": "61Ni", "quadrupole_coupling_size_MHz": 2.16, "highest_NQR_line_MHz": 1.08}, "Ni2": {"Vzz_1e21_V_per_m2": -9.82, "asymmetry": 0.06, "isotope": "61Ni", "quadrupole_coupling_size_MHz": 38.5, "highest_NQR_line_MHz": 19.2}, "S": {"Vzz_1e21_V_per_m2": -4.1, "asymmetry": 0.61, "Vzz_axis": "at 51° to its shortest bond (to Ni)", "isotope": "33S", "quadrupole_coupling_size_MHz": 6.87, "highest_NQR_line_MHz": 3.64}}}, "ground_state": {"method": "r²SCAN", "program": "our DFT code", "energy_above_hull_meV_per_atom": 17, "magnetic_order": "none"}, "notes_on_the_results": {"notes": ["By Löwdin's projections, S's p orbital along the axis of Vzz holds 1.61 electrons, and the two across it 1.49 each on average. These counts move charge from anions to cations, so they compare only between sites with like neighbours, and to about 0.03 electron. In our tests an imbalance of under 0.2 electron followed the gradient poorly.", "The gradient at Ni1 and Ni2 is less sure than the known error says. In our repeats of gradients over 0.3 × 10²¹ V/m² that passed our other checks, our DFT code's and VASP's sizes differed by over a quarter at 17 of 48 sites of Ni and 12 of 44 of Ir, against 4% of all others.", "The remaining notes are on the crystal's structure and ground state.", "At its size, the gap in r²SCAN is typically 20 to 40% too narrow, by our tests, and can be under half the real one."]}, "run_times": {"this_property": ["Our DFT code, r²SCAN single point with electric field gradients (12 atoms, 144 k-points): 23 s on 4 vCPUs (Intel Xeon).", "Our DFT code, r²SCAN single point (12 atoms, 144 k-points): 31 s on 4 vCPUs (Intel Xeon).", "Together these used 3.6 vCPU-minutes."]}}